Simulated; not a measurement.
{"formula": "TiTaFe2", "space_group": "P4/mmm", "property": "plasma frequency and Fermi velocity", "method": {"name": "r²SCAN", "program": "The DFT code and BoltzTraP2 26.3.1", "known_error": "In our tests on 28 metals, its plasma frequencies missed the measured ones by 13% in the median and were mostly too high, most of all in the magnets Fe and FeSn, at 1.7 and 2.6 times the measured."}, "notes": ["BoltzTraP2 interpolated the bands from 816 irreducible k-points. The sums over the Fermi surface are at 300 K, without spin–orbit coupling. The plasma frequency is Drude's, unscreened. All electrons are taken to have one mean free path λ, which isn't calculated. Correlations that make electrons heavier are left out.", "These are the figures of the magnetic order that is given, and can change much with that order.", "The remaining notes are on the crystal's structure and ground state.", "r²SCAN puts the magnetic metals Cr, Fe and Co too low in energy beside many of their compounds, so one that has been made can seem unstable, most of all where that element is among its competing phases.", "r²SCAN can give a metal moments that are too large, or that the real one lacks, and can choose the wrong order."], "caution": "The crystal's structure or ground state is in some doubt; see the notes after the results.", "values": {"plasma_frequency_eV": 4.74, "rms_fermi_velocity_1e5_m_per_s": 4.76, "resistivity_times_mean_free_path_1e-16_ohm_m2": 10.8, "lowest_plasma_frequency_eV": 4.73, "highest_plasma_frequency_eV": 4.76, "resistivity_times_mean_free_path_along_best_axis_1e-16_ohm_m2": 10.6, "resistivity_times_mean_free_path_along_worst_axis_1e-16_ohm_m2": 10.9, "spin_polarisation_of_current_percent": 67}, "structure": {"cell": {"a": 3.021, "c": 6.039}, "sites": [["Ti", "1a", 0, 0, 0], ["Ta", "1b", 0, 0, 0.5], ["Fe", "2h", 0.5, 0.5, 0.2483]], "relaxed_in": "r²SCAN", "starting_structure": "a calculated one from the Alexandria database"}, "ground_state": {"method": "r²SCAN", "program": "dft", "energy_above_hull_meV_per_atom": 35, "magnetic_order": "ferrimagnetic"}, "notes_on_the_results": {"notes": ["The plasma frequency is 4.73 eV in the ab plane and 4.76 along c, with a root mean square of 4.74.", "The resistivity times λ is 10.9 × 10⁻¹⁶ Ω m² in the ab plane and 10.6 along c, with a harmonic mean of 10.8.", "The mean plasma frequency is 4.33 eV for the majority spin and 1.93 eV for the minority spin, which add in squares. In these sums the two spins have 0.42 and 0.10 states per eV and atom, with root-mean-square velocities of 4.85 and 4.39 × 10⁵ m/s. With one relaxation time, the current's spin polarisation is 67%, in favour of the majority spin.", "The remaining notes are on the crystal's structure and ground state.", "Another structure of this formula, one from the Materials Project in space group Fm-3m, lies 6 meV per atom below the crystal."]}, "run_times": {"this_property": ["r²SCAN single point with band energies, 5 runs (4 atoms, 3,888 k-points, spin-polarised): from 12 s (bands at 135 k-points) to 22 s (bands at 320 k-points) on 16 vCPUs (Intel Xeon), summing to 81 s.", "BoltzTraP2, band interpolation and Boltzmann transport, 3 runs (4 atoms, 9 bands): from 11 s (135 irreducible k-points) to 15 s (816 irreducible k-points) on 4 vCPUs (Intel Xeon), summing to 37 s.", "Together these used 24 vCPU-minutes."]}}